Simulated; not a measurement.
{"formula": "TaMoFe4", "space_group": "F-43m", "property": "optical response and colour of a metal", "method": {"name": "r²SCAN", "program": "dft", "known_error": "In our tests on 21 metals, its reflectance near 633 nm missed the measured one by 4 percentage points in the median, but by 19 to 28 in copper, TiN and AuAl₂, and in an earlier test by 38 in VN."}, "notes": ["The spectrum is that of independent particles, without local fields or spin–orbit coupling. The free electrons' damping isn't calculated, but taken as 0.1 eV. The transitions between bands are smeared by 0.1 eV, and their lifetimes, which would smooth peaks and dips, are left out.", "A reflectance is a flat surface's at normal incidence, and the colour is that of its mirror reflection in daylight. They and ε are means over polarisations. The film is free-standing and has that mean ε, and the sunlight is AM1.5G. The sphere is far smaller than the wavelength, and a value for a range is a mean over photon energy. The dip is the lowest clear local minimum from 390 to 750 nm, and its place is only rough.", "These are the figures of the magnetic order that is given, and can change much with that order. The plasma energy and colour can be far off if the moments are false.", "The lowest plasmon is taken as the first energy at which ε₁ rises through zero with an ε₂ under 2, or under 5 if that zero is sharp. The strongest peak of energy loss can lie far higher. Over 8 eV ε₁ often grazes zero, so the plasmon can be many eV wide, and another zero could have counted. Its energy hasn't been tested against measurement.", "The remaining notes are on the crystal's structure and ground state.", "r²SCAN puts the magnetic metals Cr, Fe and Co too low in energy beside many of their compounds, so one that has been made can seem unstable, most of all where that element is among its competing phases.", "r²SCAN can give a metal moments that are too large, or that the real one lacks, and can choose the wrong order."], "values": {"unscreened_plasma_energy_of_free_electrons_eV": 3.1, "lowest_plasmon_eV": 9.78, "interband_onset_eV": null, "reflectance_percent": {"450 nm": 60, "550 nm": 60, "633 nm": 60, "650 nm": 60}, "permittivity_at_633_nm": {"ε1": 3.0, "ε2": 32}, "dip_in_reflectance": {"wavelength_nm": 740, "reflectance_percent": 57}, "interband_ε2": {"0.5 eV": 81, "0.75 eV": 82, "1 eV": 61, "1.25 eV": 42, "1.5 eV": 32, "2 eV": 32, "3 eV": 17, "5 eV": 13}, "colour_CIELAB": {"L*": 82, "a*": -1, "b*": 0, "C*": 1}, "sunlight_absorbed_by_an_opaque_piece_percent": 38, "daylight_through_a_10_nm_film_percent": 14, "absorption_of_a_small_sphere_in_water_um2_per_um3": {"400 to 700 nm": 11, "700 to 1350 nm": 3.8}, "mean_interband_ε2_from_800_to_2500_nm": 62}, "structure": {"cell": {"a": 6.82}, "sites": [["Ta", "4a", 0, 0, 0], ["Mo", "4c", 0.25, 0.25, 0.25], ["Fe", "16e", 0.6247, 0.6247, 0.6247]], "relaxed_in": "r²SCAN", "starting_structure": "a calculated one from the Alexandria database"}, "ground_state": {"method": "r²SCAN", "program": "dft", "energy_above_hull_meV_per_atom": 77, "magnetic_order": "ferromagnetic"}, "notes_on_the_results": {"notes": ["The mean ε₁ first rises through zero at 0.29 eV, but with an ε₂ of 67 that is too damped to count as a plasmon. The lowest zero that is sharp, or has little loss, is the plasmon at 9.78 eV.", "Up to 8 eV, the mean ε₂ of the transitions between bands has a local peak of 104 at 0.6 eV. It is already over 1 at 0.3 eV, the lowest energy that is looked at, so no onset is given. A clear window, in which it stays under 1 just above the plasmon, is looked for only where the plasmon lies under 5 eV.", "The absorption of a small sphere of it in water has no strong, clear peak between 0.5 and 5 eV, but rises to 39 μm² per μm³ by 5 eV. The sphere's plasmon needs ε₁ near −3.5 and a small ε₂."]}, "run_times": {"this_property": ["r²SCAN single point with independent-particle optics (6 atoms, 10×10×10 k-mesh, 107 bands, k·p interpolation between the k-points, spin-polarised): 1.8 min on 4 vCPUs (Intel Xeon)."]}}